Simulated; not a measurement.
{"formula": "RbPb2IO6", "space_group": "P2_1/c", "property": "spin–orbit splittings at the band edges", "method": {"name": "r²SCAN with spin–orbit coupling", "program": "dft", "known_error": "In our tests on 11 semiconductors with no atom heavier than tellurium, r²SCAN's split-off energies were typically 5% under the measured ones (in Carrier and Wei, arXiv:cond-mat/0403409), while its gaps are usually too narrow, and its spin splittings have had only one test against measurement (Sakano et al., arXiv:1205.3005)."}, "notes": ["The bands, and so the gap, were made self-consistent with spin–orbit coupling, with no atom moved.", "The crystal has an inversion, which with time reversal keeps every level twofold, so no band's spins are split.", "Coordinates of k are in the reciprocal axes of the conventional cell.", "The remaining notes are on the crystal's structure and ground state.", "The gap in r²SCAN is typically 20 to 30% too narrow, by our tests.", "With spin–orbit coupling a gap in r²SCAN is usually too narrow, so it needn't be nearer the real one than the gap without."], "values": {"r²SCAN_gap_without_the_coupling_eV": 2.97, "r²SCAN_gap_with_the_coupling_eV": 2.87, "valence_top_at": "Γ", "conduction_bottom_at": "zone-boundary point k = (0.5, 0.5, −0.5)", "valence_spin_splitting_meV": 0, "valence_spin_splitting_coefficient_α_eV_Å": 0, "conduction_spin_splitting_meV": 0, "conduction_spin_splitting_coefficient_α_eV_Å": 0}, "structure": {"cell": {"a": 5.67, "b": 6.925, "c": 10.217, "beta": 123.16}, "sites": [["Rb", "2a", 0, 0, 0], ["Pb", "4e", 0.2202, 0.0361, 0.727], ["I", "2d", 0.5, 0, 0.5], ["O", "4e", 0.2053, 0.1374, 0.4986], ["O", "4e", 0.2355, 0.6949, 0.8818], ["O", "4e", 0.4128, 0.1222, 0.3134]], "relaxed_in": "r²SCAN", "starting_structure": "a calculated one from the Alexandria database"}, "ground_state": {"method": "r²SCAN", "program": "dft", "energy_above_hull_meV_per_atom": 10, "magnetic_order": "none"}, "notes_on_the_results": {"notes": ["Without the coupling, neither edge is a threefold level that lies clear of the other bands, so no split-off energy is given."]}, "run_times": {"this_property": ["r²SCAN+SOC single point with band energies (20 atoms, 36 k-points, with a search for the band edges over many further k-points): 33 s on 16 vCPUs (Intel Xeon)."]}}